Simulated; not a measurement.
{"formula": "CuWO4", "space_group": "P2/c", "property": "effective masses", "method": {"name": "r²SCAN without spin–orbit coupling or phonons, as the bare bands' conductivity masses, averaged over each edge's carriers at 300 K", "program": "The DFT code and BoltzTraP2 26.3.1", "known_error": "We have no test on magnets or on bands as narrow as its electrons', whose masses depend strongly on the functional, and whose real carriers often hop as small polarons."}, "notes": ["A carrier's mass is the harmonic mean over directions.", "The distance to the next band is the least at one k-point, among the states within 0.1 eV of the edge.", "The moments are held in their order, which a real crystal may have lost at 300 K. Another order, even of nearly the same energy, can halve or double a heavy mass.", "Values are capped at 50 mₑ. A heavier mass is only rough, and the interpolation's noise can make it far too light.", "The remaining notes are on the crystal's structure and ground state.", "r²SCAN can choose the wrong magnetic order, or give one to a crystal that really has none."], "caution": "Some of these results are doubtful; see the notes after them.", "values": {"electron_mass_mₑ": 3.4, "electron_masses_by_direction_mₑ": {"at 23° from the normal to the bc plane": 1.4, "at 23° from c": 7.0, "along b": "over 50"}, "electron_density_of_states_mass_mₑ": 8.2, "effective_density_of_conduction_states_at_300_K_per_cm3": 5.8e+20, "distance_to_the_next_conduction_band_of_its_spin_eV": 0.0, "hole_mass_mₑ": 2.8, "hole_masses_by_direction_mₑ": {"at 31° from c": 1.1, "at 31° from the normal to the bc plane": 5.9, "along b": "over 50"}, "hole_density_of_states_mass_mₑ": 6.8, "effective_density_of_valence_states_at_300_K_per_cm3": 4.5e+20, "distance_to_the_next_valence_band_of_its_spin_eV": 0.0}, "structure": {"cell": {"a": 4.681, "b": 5.512, "c": 5.071, "beta": 95.15}, "sites": [["Cu", "2e", 0, 0.1639, 0.25], ["W", "2f", 0.5, 0.6854, 0.25], ["O", "4g", 0.2492, 0.1091, 0.8701], ["O", "4g", 0.2802, 0.3923, 0.4213]], "relaxed_in": "r²SCAN", "starting_structure": "a calculated one from the Materials Project"}, "ground_state": {"method": "r²SCAN", "program": "dft", "energy_above_hull_meV_per_atom": 16, "magnetic_order": "antiferromagnetic"}, "notes_on_the_results": {"notes": ["Electrons: 1.39 mₑ at 23° from the normal to the bc plane, 6.99 at 23° from c and 55 along b, with a harmonic mean of 3.40. Their density-of-states mass, with all bands and valleys, is 8.16 mₑ. At the edge's own wavevector, the next band of its spin lies 0.16 eV higher. Among the states within 0.1 eV of the edge, that vertical distance falls to zero.", "Holes: 1.12 mₑ at 31° from c, 5.88 at 31° from the normal to the bc plane and 81 along b, with a harmonic mean of 2.79. Their density-of-states mass, with all bands and valleys, is 6.83 mₑ. At the edge's own wavevector, the next band of its spin lies 0.12 eV lower. Among the states within 0.1 eV of the edge, that vertical distance falls to zero.", "The gap of these bands, 0.94 eV, is well under HSE06's, 3.37, but HSE06 can overstate the gaps of such compounds, so either may be the nearer.", "The magnetic cell is twice as large as the crystal's primitive cell. That folds the bands, so the next band can be the same one, brought from another wavevector.", "The remaining notes are on the crystal's structure and ground state.", "Another structure of this formula, a measured one (COD 2101692) in space group P-1, lies 11 meV per atom below the crystal.", "Without a U, the gap in r²SCAN of a compound with moments on an open d shell can be several times too narrow."]}, "run_times": {"this_property": ["r²SCAN single point with band energies, 7 runs (24 atoms, 144 k-points, spin-polarised): from 37 s (bands at 1 k-point) to 2.2 min (bands at 320 k-points) on 16 vCPUs, summing to 9.3 min.", "BoltzTraP2, band interpolation and Boltzmann transport (24 atoms, 10 bands, 671 irreducible k-points): 33 s on 4 vCPUs (AMD EPYC).", "Together these used 2.5 vCPU-hours."]}}